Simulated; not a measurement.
{"formula": "SrGe2F6", "space_group": "C2/m", "property": "electronic permittivity and Born charges", "method": {"name": "HSE06 perturbation theory, with the ions held, on the structure from r²SCAN+rVV10", "program": "dft", "known_error": "In our tests of HSE06 on 19 crystals without moments, the electronic permittivity was typically 2% from the measured one, and at worst 35% too low."}, "notes": ["The indices and the reflectance, at normal incidence, hold well below the gap and above the vibrations, and the polarisability is by Clausius and Mossotti's relation. A single permittivity is a mean over directions, and the single index and the reflectance follow from the mean electronic permittivity. The principal indices are listed lowest first, and the birefringence is their spread.", "Tensors have x along a and y in the plane of a and b, and a Born tensor is that of the atom at its site's listed position, with a row for each direction of the field. An element's sites are numbered in the structure's order.", "The structure's stability wasn't tested in HSE06.", "The remaining notes are on the crystal's structure and ground state.", "The gap of a halide in r²SCAN+rVV10 is typically 25 to 35% too narrow, by our tests."], "caution": "The crystal's structure or ground state is in some doubt; see the notes after the results.", "values": {"electronic_permittivity": 2.54, "refractive_index": 1.59, "principal_refractive_indices": [1.529, 1.578, 1.67], "birefringence": 0.141, "reflectance_below_the_gap": 0.052, "electronic_polarisability_Å3_per_formula_unit": 11.7, "electronic_permittivity_tensor": [[2.79, 0, -0.03], [0, 2.49, 0], [-0.03, 0, 2.34]], "born_charges_e": [{"site": "Sr", "mean": 2.72, "tensor": [[2.74, 0, -0.05], [0, 2.89, 0], [-0.29, 0, 2.54]]}, {"site": "Ge", "mean": 2.29, "tensor": [[2.27, 0, 0.38], [0, 2.37, 0], [0.15, 0, 2.25]]}, {"site": "F1", "mean": -1.34, "tensor": [[-2.42, 0, -0.43], [0, -0.72, 0], [-0.1, 0, -0.89]]}, {"site": "F2", "mean": -1.16, "tensor": [[-0.61, -0.02, 0.03], [-0.02, -1.54, 0.75], [0.05, 0.59, -1.31]]}]}, "structure": {"cell": {"a": 9.861, "b": 6.725, "c": 4.412, "beta": 79.77}, "sites": [["Sr", "2a", 0, 0, 0], ["Ge", "4i", 0.3339, 0, 0.4411], ["F", "4i", 0.1417, 0, 0.4185], ["F", "8j", 0.1388, 0.3026, 0.8517]], "relaxed_in": "r²SCAN+rVV10", "starting_structure": "a calculated one from the Alexandria database"}, "ground_state": {"method": "r²SCAN+rVV10", "program": "dft", "energy_above_hull_meV_per_atom": 96, "magnetic_order": "none"}, "notes_on_the_results": {"notes": ["The remaining notes are on the crystal's structure and ground state.", "The crystal's relaxation moved far from the starting structure.", "The crystal's strongest bonds, judged by their lengths, formed layers before its relaxation, and now form a three-dimensional network."]}, "run_times": {"this_property": ["HSE06 single point (9 atoms, 24 k-points): 8 s on 16 vCPUs (AMD EPYC).", "HSE06 DFPT permittivity and Born charges with their ground state (9 atoms, 24 k-points, further k-points of its own for the field's response): 31 s on 16 vCPUs (AMD EPYC).", "Together these used 10 vCPU-minutes."]}}